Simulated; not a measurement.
{"formula": "NiNF", "space_group": "P-3m1", "property": "orbital make-up of the electronic states", "method": {"name": "r²SCAN+rVV10, with Löwdin's projections of the states", "program": "our DFT code", "known_error": "In our tests on 61 crystals, our DFT code and VASP agreed within 0.05 eV on a centre and 1 point on a share nine times in ten, but another choice of orbitals often changes a share by 10 to 60% of itself, and typically moves a centre by 0.1 eV, or by 0.3 for an early metal's d and 0.7 for a metal's p."}, "notes": ["Our DFT code projects the states on free atoms' orbitals, made orthogonal by Löwdin's method, and our own script averages over energy, so counts and shares are approximate.", "A shell's centre is the mean energy of the middle 80% of its filled states, over all its element's atoms, and its marks are the means around their 10% and 90% points. Its count includes its share of the bonds, so a formally empty shell has one too.", "What a shell has below the lowest energy that is counted, as in the 2s bands of N, O and F, is left out, so its count can be short.", "Energies are from the valence-band top, and states are counted down to −12 eV. A shell may have gaps between its marks, so its centre is a mean and needn't be a level. Weight in a distant band can pull a mark far out, and the centre too.", "The shares of the highest filled and the lowest empty state are means over any states that are degenerate with them. Those within 0.3 eV can differ, since a flatter band nearby can outweigh that state.", "The rest of the states lies in shells that aren't named, such as most elements' outer s, or in no orbital, as between the atoms. Most metals' empty p shells aren't projected on, so their neighbours' counts and shares take in part of that weight.", "The remaining notes are on the crystal's structure and ground state.", "Without a U, the gap in r²SCAN+rVV10 of a compound with moments on an open d shell can be several times too narrow.", "r²SCAN+rVV10 can choose the wrong magnetic order, or give one to a crystal that really has none."], "caution": "The crystal's structure or ground state is in some doubt; see the notes after the results.", "structure": {"cell": {"a": 2.982, "c": 7.611}, "sites": [["Ni", "2d", "1/3", "2/3", 0.2142], ["N", "2c", 0, 0, 0.082], ["F", "2d", "1/3", "2/3", 0.6471]], "relaxed_in": "r²SCAN+rVV10", "starting_structure": "a calculated one from the Alexandria database"}, "values": {"filled_shells": {"Ni 3d": {"electrons_per_atom": 8.3, "centre_eV": -1.56, "lower_mark_eV": -4.9, "upper_mark_eV": -0.4}, "N 2p": {"electrons_per_atom": 3.6, "centre_eV": -5.58, "lower_mark_eV": -8.9, "upper_mark_eV": -0.7}, "F 2p": {"electrons_per_atom": 5.7, "centre_eV": -4.56, "lower_mark_eV": -5.8, "upper_mark_eV": -1.9}}, "shares_within_0.3_eV_of_the_valence_band_top_percent": {"Ni 3d": 62, "N 2p": 24, "F 2p": 9, "the rest": 4}, "shares_within_0.3_eV_of_the_conduction_band_bottom_percent": {"N 2p": 53, "Ni 3d": 26, "F 2p": 9, "the rest": 12}, "shares_of_the_highest_filled_state_percent": {"Ni 3d": 56, "N 2p": 28, "F 2p": 12, "the rest": 4}, "shares_of_the_lowest_empty_state_percent": {"N 2p": 52, "Ni 3d": 26, "F 2p": 10, "the rest": 13}, "other_spins_edge_below_the_valence_band_top_eV": 0.1, "other_spins_edge_above_the_conduction_band_bottom_eV": 1.85, "top_and_bottom_have_opposite_spins": true}, "ground_state": {"method": "r²SCAN+rVV10", "program": "our DFT code", "energy_above_hull_meV_per_atom": 152, "magnetic_order": "ferromagnetic", "kind_of_order_is_decided_in_this_method": false}, "notes_on_the_results": {"notes": ["The remaining notes are on the crystal's structure and ground state.", "The magnetic order is undecided, since the lowest states are too close to rank with confidence.", "The gap depends on the order: in r²SCAN+rVV10 and on the same k-points, another state, with opposed spins and no net moment, has a gap that is 0.08 eV wider."]}, "run_times": {"this_property": ["Our DFT code, r²SCAN+rVV10 single point with density of states (6 atoms, 484 k-points, 3,528-point k-mesh for the density of states, spin-polarised): 14 s on 16 vCPUs (AMD EPYC)."]}}